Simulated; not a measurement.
{"formula": "YZr2Ga9", "space_group": "P4/mmm", "property": "relaxed structure and formation energy", "method": {"name": "r²SCAN", "program": "dft", "known_error": "On alloys and other crystals with few anions or none in our tests, it missed measured formation enthalpies by 0.05 eV per atom and volumes by 1.5% on average. Its competing phases and elements may have used any of our builds. Put on one zero, their energies agreed within 0.13 meV per atom in nine of ten, but about one magnetic run in fifty ended in another state."}, "notes": ["A learned potential took the relaxation's first steps, and DFT finished it. No distortion of lower symmetry was looked for, except any that an order of spins or orbitals brings, so the crystal may be unstable against one.", "The hull is built from a list of measured and predicted phases of these elements, in the same method. Most of those were relaxed by a learned potential and then loosely by DFT, which in a few left the potential's cell as it was.", "In our tests the cohesive energies of 22 transition metals missed by 0.4 eV per atom on average, and a compound carries its elements' errors in proportion.", "The states at the Fermi level are averaged over about 0.1 eV.", "A label such as Ga1 counts that element's sites, in the structure's order.", "The formation energy is relative to hcp Y (ferromagnetic in r²SCAN, unlike the real metal; the moments lower that metal by about 40 meV per Y atom), ω-Zr (lower in r²SCAN than its usual form) and α-Ga.", "Our list of phases has no other structure of this formula, so none was compared."], "values": {"formation_energy_eV_per_atom": -0.502, "energy_above_hull_meV_per_atom": 41, "cohesive_energy_eV_per_atom": 3.92, "band_gap_eV": 0.0, "states_at_fermi_level_per_eV_per_atom": 0.31, "unenhanced_sommerfeld_coefficient_mJ_per_K2_per_mol_of_atoms": 0.73, "density_g_per_cm3": 7.03, "volume_Å3_per_atom": 17.69, "magnetic_order": "none", "dimensions_of_bonding": 3, "is_polar": false, "nearest_neighbours_Å": {"Ga–Ga": 2.88, "Zr–Ga": 2.88, "Y–Ga": 2.93}, "neighbours": {"Y": "12 Ga (4 at 2.93 and 8 at 2.98 Å) [cuboctahedron]", "Zr": "12 Ga (4 at 2.88, 4 at 2.92 and 4 at 2.93 Å) [cuboctahedron]", "Ga1": "4 Y at 2.93 Å and 8 Ga at 2.98 Å [cuboctahedron]", "Ga2": "4 Zr at 2.88 Å and 8 Ga (4 at 2.92 and 4 at 2.93 Å) [cuboctahedron]", "Ga3": "8 Ga (4 at 2.88 and 4 at 2.92 Å) and 4 Zr at 2.93 Å [cuboctahedron]", "Ga4": "8 Ga (2 at 2.88, 4 at 2.93 and 2 at 2.98 Å), 2 Zr at 2.92 Å and 2 Y at 2.98 Å [cuboctahedron]"}, "lowest_mixture_of_other_formulas": [{"formula": "ZrGa3", "space_group": "I4/mmm", "share_of_atoms": 0.667, "formation_energy_eV_per_atom": -0.521, "structure_is_from": "the Materials Project"}, {"formula": "Y3Ga8", "space_group": "C2/m", "share_of_atoms": 0.275, "formation_energy_eV_per_atom": -0.64, "structure_is_by_analogy": true}, {"formula": "YGa6", "space_group": "P4/nbm", "share_of_atoms": 0.058, "formation_energy_eV_per_atom": -0.345, "structure_is_from": "the Materials Project"}], "energy_above_that_mixture_meV_per_atom": 41}, "structure": {"cell": {"a": 4.137, "c": 12.402}, "sites": [["Y", "1a", 0, 0, 0], ["Zr", "2g", 0, 0, 0.3385], ["Ga", "1c", 0.5, 0.5, 0], ["Ga", "2e", 0, 0.5, 0.5], ["Ga", "2h", 0.5, 0.5, 0.3344], ["Ga", "4i", 0, 0.5, 0.1726]], "relaxed_in": "r²SCAN", "before_relaxation": {"source": "a calculated one from the Alexandria database", "space_group": "P4/mmm", "cell": {"a": 4.198, "c": 12.434}, "sites": [["Y", "1a", 0, 0, 0], ["Zr", "2g", 0, 0, 0.3391], ["Ga", "1c", 0.5, 0.5, 0], ["Ga", "2e", 0, 0.5, 0.5], ["Ga", "2h", 0.5, 0.5, 0.3352], ["Ga", "4i", 0, 0.5, 0.1744]]}}, "notes_on_the_results": {"notes": ["The relaxed crystal is itself among the listed phases, one from Alexandria.", "No lower state came from starting with parallel or opposed spins."]}, "run_times": {"relaxation_and_ground_state": ["The learned potential PET-MAD, first guess at the structure, which DFT may not use (12 atoms): 12 s on 4 vCPUs (Intel Xeon).", "r²SCAN single point, 6 runs (12 atoms): from 11 s (50 k-points, spin-polarised) to 21 s (144 k-points, spin-polarised, light settings) on 4 vCPUs, summing to 1.7 min.", "r²SCAN single point, 4 runs (24 atoms, 72 k-points, spin-polarised, light settings): 10 to 16 s each on 16 vCPUs (AMD EPYC), summing to 51 s.", "r²SCAN relaxation (12 atoms, 243 k-points, 5 steps): 8 s on 16 vCPUs (AMD EPYC).", "r²SCAN single point with band energies (12 atoms, 196 k-points, bands at 121 k-points): 11 s on 16 vCPUs (AMD EPYC).", "Together these used 26 vCPU-minutes."]}}